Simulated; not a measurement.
{"property": "formation energy and charge levels of a defect in a 2D semiconductor or insulator", "host": "monolayer ZrS₂ (1T)", "formula": "ZrS2", "defect": "a vacancy on a site of S", "symbol": "v_S", "series": ["Atoms on a site of S, in monolayer ZrS₂, with what is put in changing", "Monolayers with a vacancy on the site of an anion, with the host changing"], "method": "Plane-wave PAW DFT in our DFT code, on a free-standing monolayer that repeats only in its plane, with no symmetry and no vibrations. r²SCAN+rVV10 made 53 rough relaxations in a cell of 36 sites at one k-point, from different sites, remade bonds, random moves and net spins, and from the lowest neutral shapes among 120 relaxations in the learned potential PET-MAD and in another. r²SCAN+rVV10 relaxed the lowest few at each charge in the main cell of 108 sites at Γ, and HSE06, which has no dispersion here, relaxed the lowest few of those, and each charge's shape at the next. r²SCAN+rVV10 also tried HSE06's lowest. rev-vdW-DF2 relaxed only r²SCAN+rVV10's lowest, or failing that HSE06's. Each of these three functionals has its own lattice, which is held. Forces were brought under 0.025 eV/Å. The charges from −2 to +2 were tried. The screened hybrid is a single point on HSE06's structure. It is r²SCAN with a share of exact exchange that follows the sheet's calculated screening, from 9% at short range to 100% at long range. Spin–orbit coupling is only in the values that name it, which are single points with any moment along the normal. Each listed charge's lowest state in the main cell was tested by our DFT code's search for lower electronic states. A charged cell is corrected to a lone defect by our own form of the dielectric-slab correction (after Komsa and others, Phys. Rev. X 4, 031044), with r²SCAN+rVV10's static polarisabilities and the far atoms' potentials.", "lab_check_and_known_error": "This kind missed its lab check for levels, sites and ionisation energies, and passed it for the type of doping. The levels were measured by tunnelling in Mo and W dichalcogenides on substrates, while these sheets are free, and are themselves uncertain by 0.1 to 0.35 eV. With spin–orbit shifts added, HSE06's one-electron levels missed 21 measured depths by 0.30 eV on average (14% of the gap, against a mark of 10%), mostly by being shallower, and ordered 87% of clearly different pairs rightly. Its charge transition levels missed 12 by 0.29 eV (15%), the screened hybrid's by 0.27 (14%), and both ordered only 55% rightly. HSE06 had the measured type of doping in 24 of 26 cases, and the site, shape or spin in 10 of 14, some of them measured on thicker crystals, and two hosts' ionisation energies missed by 3% on average. Before doubtful measurements were set aside those were 25 of 29, 10 of 15 and, for three hosts, 6%. No formation energy was checked against a measurement. In r²SCAN+rVV10, and mostly in Mo and W dichalcogenides, a cell about twice as large moved formation energies and levels by 0.02 eV on average (under 1% of the mean energy or gap), though a shallow carrier's can move by 0.2. In that functional VASP repeated 49 formation energies to 0.02 eV on average (0.7% of their mean size), and 99 levels to under 0.01 eV (0.3% of the gap). In 59 cases from across this kind, a search with three times the starts found an HSE06 state that was over 0.1 eV lower (4% of a typical gap) at 10 of 195 charges, by up to 0.85 eV, though at none in a Mo or W dichalcogenide.", "definitions": "A defect counts as named while its guests stay near their sites and no other atom leaves its own by most of a bond. Other defects of the same atoms, such as swaps, weren't searched in full. Charge transition levels are thermodynamic, between the lowest shapes and spins found at each charge, and include the weakly screened energy of charging a sheet in vacuum. Of the band gaps, only the screened hybrid's and G₀W₀'s have that energy too, so a level just beyond another method's edge (a negative depth) can be inside a free sheet's gap. The screened hybrid's depths can be a few tenths of an eV too large, as its gap is mostly wider than G₀W₀'s and lacks spin–orbit coupling. A substrate or a dielectric would narrow the gap, and make donors and acceptors shallower. A carrier spreads over the cell if its mean weight on the outer half of the atoms is over 60% of that on all. A charge that is only such a carrier isn't counted, and a method that doesn't hold a charge has no value for its levels. A defect that is positive at mid-gap acts as a donor, and one that is negative as an acceptor, while a neutral one may still be a deep trap. There two charges are given where a level lies within 0.1 eV, and a neutral defect's spread carrier counts as given up. The screening length is 2π times the in-plane polarisability. One-electron levels are Kohn–Sham eigenvalues above that method's valence band, aligned by the far atoms with no charge correction. They're among the ten bands on either side of the last filled one, less those that spread over the cell. Without spin or spin–orbit coupling each holds two electrons. HSE06's solid reservoirs have r²SCAN+rVV10's cells, which are scaled to its own minimum unless they hold layers, chains or molecules. In a limit that is rich in one of the host's elements, the monolayer sets the other's, and no further compound is considered. A method in which the monolayer is unstable against its elements has no such limits. Heights count from the bent sheet, and nearest atoms are in Å from the defect's middle, with z along the normal. Moments are Hirshfeld's. A small v is a vacancy.", "notes": ["v_S(0) has a spin that may depend on the cell and its k-point, since carriers spread over the cell.", "At the charge -1, r²SCAN+rVV10 didn't hold a further electron at the defect.", "At the charge -2, r²SCAN+rVV10 didn't hold a further electron at the defect."], "host_values": {"lattice_constants_Å": {"HSE06": [3.678], "r²SCAN+rVV10": [3.678], "rev-vdW-DF2": [3.664]}, "bonds_in_HSE06_Å": {"Zr–S": [2.56]}, "band_gap_eV": {"HSE06": 2.05, "screened hybrid": 2.86, "r²SCAN+rVV10": 1.54, "rev-vdW-DF2": 1.14, "r²SCAN+rVV10 with spin–orbit coupling": 1.49, "G₀W₀ from r²SCAN, on HSE06's structure": 2.77}, "valence_band_from_the_vacuum_eV": {"HSE06": -7.11, "screened hybrid": -7.51, "r²SCAN+rVV10": -6.8, "rev-vdW-DF2": -6.59, "r²SCAN+rVV10 with spin–orbit coupling": -6.76}, "static_screening_length_in_r²SCAN+rVV10_Å": 122.3, "carriers_trapped_by_the_perfect_sheet": {"about": "In the same cells and methods, the sheet with no defect was searched for a pair of holes or of electrons that traps itself, from joined atoms and broken bonds, and in HSE06 for a single carrier, from a few distortions. A positive depth means that they are lower trapped than in the band, and a negative one that the state is metastable. No barrier to trapping was calculated, and none of this was checked against a measurement.", "states": [{"carriers": "two holes", "structure_in_HSE06": "Of the host's atoms, these have drawn together: S–S from 3.68 to 2.08 Å. Of the host's atoms, these have drawn apart: S–Zr from 2.56 to 3.67 Å (×2). The sheet bends by 0.3 Å across the cell.", "transition": "(+2/0)", "above_the_valence_band_eV": {"HSE06": -0.04, "screened hybrid": 0.24, "r²SCAN+rVV10": -0.44}}]}, "formation_energy_eV_per_formula_unit": {"HSE06": -5.29, "r²SCAN+rVV10": -5.19, "rev-vdW-DF2": -4.7}}, "formation_energy_when_neutral_eV": {"caution": "Some of these results are doubtful; see the notes after them.", "from α-S": {"HSE06": 3.41, "r²SCAN+rVV10": 3.3, "rev-vdW-DF2": 2.78}, "Zr-rich": {"HSE06": 0.76, "r²SCAN+rVV10": 0.7, "rev-vdW-DF2": 0.43}, "S-rich": {"HSE06": 3.41, "r²SCAN+rVV10": 3.3, "rev-vdW-DF2": 2.78}, "notes_on_the_results": {"caution": ["A carrier spreads over the cell, so this value depends on the cell's size. In r²SCAN+rVV10 it moves by +0.24 eV from Γ to the zone's boundary."]}}, "charge_with_the_Fermi_level_at_mid_gap": {"HSE06": "+2", "screened hybrid": "+2", "r²SCAN+rVV10": "+2", "rev-vdW-DF2": "+2 or +1"}, "charges_stable_within_the_gap": {"HSE06": [2, 1, 0], "screened hybrid": [2, 1, 0]}, "charge_transition_levels": [{"transition": "(+2/+1)", "caution": "Some of these results are doubtful; see the notes after them.", "from_the_vacuum_eV": {"HSE06": -5.61, "screened hybrid": -5.61, "r²SCAN+rVV10": -5.78, "rev-vdW-DF2": -5.96, "r²SCAN+rVV10 with spin–orbit coupling": -5.78}, "above_the_valence_band_eV": {"HSE06": 1.5, "screened hybrid": 1.9, "r²SCAN+rVV10": 1.02, "rev-vdW-DF2": 0.63, "r²SCAN+rVV10 with spin–orbit coupling": 0.98}, "below_the_conduction_band_eV": {"HSE06": 0.55, "screened hybrid": 0.96, "r²SCAN+rVV10": 0.51, "rev-vdW-DF2": 0.51, "r²SCAN+rVV10 with spin–orbit coupling": 0.52}, "notes_on_the_results": {"caution": ["A carrier spreads over the cell, so this is a shallow, band-like level whose depth is mostly set by the cell's size, above all in the screened hybrid. In r²SCAN+rVV10 it moves by +0.08 eV from Γ to the zone's boundary."]}}, {"transition": "(+1/0)", "caution": "Some of these results are doubtful; see the notes after them.", "from_the_vacuum_eV": {"HSE06": -5.3, "screened hybrid": -5.29, "r²SCAN+rVV10": -5.46, "rev-vdW-DF2": -5.65, "r²SCAN+rVV10 with spin–orbit coupling": -5.46}, "above_the_valence_band_eV": {"HSE06": 1.81, "screened hybrid": 2.21, "r²SCAN+rVV10": 1.34, "rev-vdW-DF2": 0.94, "r²SCAN+rVV10 with spin–orbit coupling": 1.3}, "below_the_conduction_band_eV": {"HSE06": 0.24, "screened hybrid": 0.65, "r²SCAN+rVV10": 0.2, "rev-vdW-DF2": 0.2, "r²SCAN+rVV10 with spin–orbit coupling": 0.2}, "notes_on_the_results": {"caution": ["A carrier spreads over the cell, so this is a shallow, band-like level whose depth is mostly set by the cell's size, above all in the screened hybrid. In r²SCAN+rVV10 it moves by +0.08 eV from Γ to the zone's boundary."]}}], "agreement_of_the_methods": "HSE06, r²SCAN+rVV10 and rev-vdW-DF2 agree on the sign of the formation energy from the elements, and span 0.63 eV, or 18% of the largest. HSE06, screened hybrid, r²SCAN+rVV10 and rev-vdW-DF2 agree on its charge at mid-gap, though a level lies close to there. From the vacuum, the 4 functionals' (+2/+1) levels span 0.35 eV, or 17% of HSE06's gap. From the vacuum, the 4 functionals' (+1/0) levels span 0.36 eV, or 18% of HSE06's gap.", "states": [{"charge": 2, "method": "HSE06", "net_spin_μB": 0, "structure": "A site of S is empty, and around it Zr–Zr is 4.24 Å, against 3.68 Å in the perfect sheet. The sheet bends by 0.3 Å across the cell.", "one_electron_levels_in_the_gap_eV": {"HSE06": [], "r²SCAN+rVV10 with spin–orbit coupling": []}, "charge_correction_eV": 1.77, "nearest_atoms": ["Zr -2.12 1.22 -0.53", "Zr 2.12 1.22 -0.54", "Zr 0.00 -2.45 -0.54", "S 1.83 3.05 1.15", "S -1.83 3.05 1.16", "S 3.56 0.06 1.15", "S -1.73 -3.11 1.16", "S -3.56 0.06 1.16", "S 1.73 -3.11 1.15", "S -0.01 2.07 -1.64", "S -1.80 -1.04 -1.64", "S 1.79 -1.04 -1.65"]}, {"charge": 1, "method": "HSE06", "net_spin_μB": 1, "structure": "A site of S is empty, and around it Zr–Zr is 4.25 Å, against 3.68 Å in the perfect sheet. The sheet bends by 0.2 Å across the cell.", "electrons_spread_over_the_cell": 1, "one_electron_levels_in_the_gap_eV": {"HSE06": [], "r²SCAN+rVV10 with spin–orbit coupling": []}, "charge_correction_eV": 0.48, "nearest_atoms": ["Zr -2.12 1.23 -0.46", "Zr 2.12 1.23 -0.48", "Zr 0.00 -2.45 -0.48", "S 1.74 -3.12 1.19", "S 3.57 0.06 1.19", "S -1.73 -3.13 1.20", "S 1.84 3.07 1.20", "S -3.58 0.06 1.21", "S -1.84 3.07 1.21", "S -0.01 2.07 -1.58", "S -1.79 -1.03 -1.58", "S 1.79 -1.03 -1.59"]}, {"charge": 0, "method": "HSE06", "net_spin_μB": 0, "structure": "A site of S is empty, and around it Zr–Zr is 4.25 Å, against 3.68 Å in the perfect sheet. The sheet bends by 0.2 Å across the cell.", "electrons_spread_over_the_cell": 2, "one_electron_levels_in_the_gap_eV": {"HSE06": [], "r²SCAN+rVV10 with spin–orbit coupling": []}, "nearest_atoms": ["Zr 2.13 1.23 -0.44", "Zr -2.13 1.23 -0.45", "Zr 0.00 -2.46 -0.45", "S 1.74 -3.13 1.22", "S -1.74 -3.13 1.21", "S -1.84 3.07 1.22", "S 3.58 0.06 1.23", "S -3.58 0.06 1.22", "S 1.84 3.08 1.23", "S 0.00 2.07 -1.55", "S 1.79 -1.03 -1.56", "S -1.79 -1.03 -1.56"]}], "run_times": ["r²SCAN+rVV10 single point in our DFT code (36 atoms): 11 s on 4 vCPUs (AMD EPYC).", "r²SCAN+rVV10 rough relaxations of the search, up to eight in turn, in our DFT code, 12 runs (35 atoms): 46 to 1,261 s each on 4 vCPUs (AMD EPYC, Intel Xeon).", "relaxations with a learned potential, and not DFT (35 atoms): 2 s on one shared H100.", "relaxations with the learned potential PET-MAD, and not DFT (35 atoms): 70 s on 16 vCPUs (AMD EPYC).", "r²SCAN+rVV10 single point in our DFT code, 5 runs (107 to 108 atoms): 29 to 77 s each on 16 vCPUs (AMD EPYC).", "r²SCAN+rVV10 relaxation in our DFT code, 5 runs (107 atoms): 46 to 179 s each on 16 vCPUs (AMD EPYC, Intel Xeon).", "HSE06 single point in our DFT code (108 atoms): 15 s on one H200.", "HSE06 relaxation in our DFT code, 3 runs (107 atoms): 10 to 18 s each on one H200.", "HSE06 search for a lower electronic state in our DFT code, 3 runs (107 atoms): 28 to 81 s each on one H200.", "r²SCAN+rVV10 search for a lower electronic state in our DFT code, 3 runs (107 atoms): 191 to 322 s each on 16 vCPUs (AMD EPYC).", "screened hybrid single point in our DFT code (108 atoms): 24 s on one H100.", "screened hybrid single point with a search for a lower electronic state in our DFT code, 3 runs (107 atoms): 33 to 100 s each on one H200.", "rev-vdW-DF2 single point in our DFT code (108 atoms): 21 s on 16 vCPUs (AMD EPYC).", "rev-vdW-DF2 relaxation with a search for a lower electronic state in our DFT code, 3 runs (107 atoms): 43 to 168 s each on 16 vCPUs (AMD EPYC).", "r²SCAN+rVV10 spin–orbit single point in our DFT code (108 atoms): 16 s on one H200.", "r²SCAN+rVV10 spin–orbit single point with a search for a lower electronic state in our DFT code, 3 runs (107 atoms): 14 to 28 s each on one H200."]}